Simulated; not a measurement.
{"formula": "PaSBr3", "space_group": "C2/m", "property": "effective masses", "method": {"name": "r²SCAN+rVV10 without spin–orbit coupling or phonons, as the bare bands' conductivity masses, averaged over each edge's carriers at 300 K", "program": "The DFT code and BoltzTraP2 26.3.1"}, "notes": ["The layers lie in the ab plane.", "A carrier's mass is the harmonic mean over directions.", "The distance to the next band is the least at one k-point, among the states within 0.1 eV of the edge.", "Values are capped at 50 mₑ. A heavier mass is only rough, and the interpolation's noise can make it far too light.", "In reality an actinide's 5f bands are much changed by spin–orbit coupling and by correlation, which are left out, so the figures for any edge that is made of them are only a rough guide.", "Coordinates of k are in the reciprocal axes of the conventional cell.", "The remaining notes are on the crystal's structure and ground state.", "Few compounds of Pa have been made, so a missing competing phase is likelier than usual.", "Where empty 5f levels set the gap, that in r²SCAN+rVV10 can be far narrower than a hybrid functional's, and we haven't tested it against measurement.", "With spin–orbit coupling a gap in r²SCAN+rVV10 is usually too narrow, so it needn't be nearer the real one than the gap without."], "caution": "Some of these results are doubtful; see the notes after them.", "values": {"electron_mass_mₑ": 24, "electron_masses_by_direction_mₑ": {"along b": 10, "at 2° from a": "over 50", "at 2° from the normal to the ab plane": "over 50"}, "electron_mass_within_layers_mₑ": 17, "electron_density_of_states_mass_mₑ": 28, "effective_density_of_conduction_states_at_300_K_per_cm3": 3.7e+21, "conduction_bottom_at": "near k = (0.12, 0, −0.03)", "distance_to_the_next_conduction_band_eV": 0.0, "hole_mass_mₑ": 2.2, "hole_masses_by_direction_mₑ": {"at 2° from a": 1.1, "along b": 2.4, "at 2° from the normal to the ab plane": 10}, "hole_mass_within_layers_mₑ": 1.6, "hole_density_of_states_mass_mₑ": 4.3, "effective_density_of_valence_states_at_300_K_per_cm3": 2.2e+20, "valence_top_at": "near k = (0.12, 0, −0.03)", "distance_to_the_next_valence_band_eV": 0.0}, "structure": {"cell": {"a": 10.889, "b": 8.76, "c": 8.654, "beta": 133.48}, "sites": [["Pa", "4i", 0.1525, 0, 0.4438], ["S", "4i", 0.1664, 0, 0.7494], ["Br", "4i", 0.2318, 0, 0.2111], ["Br", "8j", 0.0471, 0.3038, 0.2696]], "relaxed_in": "r²SCAN+rVV10", "starting_structure": "a calculated one from the Alexandria database"}, "ground_state": {"method": "r²SCAN+rVV10", "program": "dft", "energy_above_hull_meV_per_atom": 39, "magnetic_order": "none"}, "notes_on_the_results": {"notes": ["Electrons, whose edge lies at a point near k = (0.12, 0, −0.03): 9.96 mₑ along b, 50 at 2° from a and 170 at 2° from the normal to the ab plane, with a harmonic mean of 23.8. Within the layers the mass runs from 9.96 mₑ along b to 50 along a, with a harmonic mean of 16.6. Their density-of-states mass, with all bands and valleys, is 27.9 mₑ. At the edge's own wavevector, the next band lies 0.04 eV higher. Among the states within 0.1 eV of the edge, that vertical distance falls to zero.", "HSE06 puts the conduction bottom at zone-boundary point k = (0, 1, 0), so the electrons' masses may differ from these.", "The remaining notes are on the crystal's structure and ground state.", "The crystal's relaxation moved far from the starting structure."], "on_the_method": {"known_error": "We have no test on bands as narrow as its electrons', whose masses depend strongly on the functional, and whose real carriers often hop as small polarons."}}, "run_times": {"this_property": ["r²SCAN+rVV10 single point with band energies, 6 runs (10 atoms, 36 k-points): from 5 s (bands at 55 k-points) to 23 s (bands at 267 k-points) on 16 vCPUs, summing to 86 s.", "r²SCAN+rVV10 single point with band energies (10 atoms, 36 k-points, bands at 2 k-points): 6 s on 4 vCPUs (Intel Xeon).", "BoltzTraP2, band interpolation and Boltzmann transport (10 atoms, 15 bands, 785 irreducible k-points): 34 s on 4 vCPUs (AMD EPYC).", "Together these used 26 vCPU-minutes."]}}